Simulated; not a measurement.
{"formula": "Rb2KMoF6", "space_group": "Fm-3m", "property": "band gap and magnetic moments under pressure", "method": {"name": "r²SCAN+U (U = 2.7 eV on Mo), from cells of slightly less and more volume with the shape and atoms relaxed, at 0 K", "program": "dft", "known_error": "In our tests of r²SCAN on nine mostly stiff crystals without moments, the gap's dE/d ln V was on average 1.0 eV from the measured one and its dE/dP 7 meV per GPa, though a soft crystal's error per GPa can be many times that, and those tests say nothing of a magnet's slopes."}, "notes": ["The remaining notes are on the crystal's structure and ground state.", "A real form can lie above another if it is made at high pressure or temperature. DFT can also misrank two forms, as r²SCAN puts rutile above anatase, and hcp Co above bcc.", "The gap in r²SCAN+U may be too narrow, but a U on Mo or W can also open a gap in a crystal that is really a metal.", "r²SCAN+U can choose the wrong magnetic order, or give one to a crystal that really has none."], "caution": "The crystal's structure or ground state is in some doubt; see the notes after the results.", "structure": {"cell": {"a": 9.083}, "sites": [["Rb", "8c", 0.25, 0.25, 0.25], ["K", "4a", 0, 0, 0], ["Mo", "4b", 0.5, 0.5, 0.5], ["F", "24e", 0.2735, 0, 0]], "relaxed_in": "r²SCAN+U (U = 2.7 eV on Mo)", "starting_structure": "a calculated one from the Materials Project"}, "values": {"gap_slope_with_pressure_meV_per_GPa": 58.1, "gap_slope_with_log_volume_eV": -2.3, "least_direct_gap_slope_with_log_volume_eV": -2.67, "log_moment_slope_with_log_volume": 0.01, "hydrostatic_bulk_modulus_GPa": 39.7}, "ground_state": {"method": "r²SCAN+U", "program": "dft", "energy_above_hull_meV_per_atom": 12, "band_gap_eV": 3.88, "magnetic_order": "ferromagnetic", "kind_of_order_is_decided_in_this_method": false}, "notes_on_the_results": {"notes": ["With 2% less and more volume (steps of 0.02 in ln V), and the shape and atoms relaxed, in the same magnetic order, the pressure changes by +0.84 and −0.75 GPa, which is a bulk modulus of 39.7 GPa.", "The r²SCAN+U gap changes by +45 meV when squeezed and by −47 meV when stretched, so dE/d ln V is −2.30 eV and dE/dP is 58.1 meV per GPa.", "The least direct gap changes by +53 meV when squeezed and by −54 meV when stretched, so its dE/d ln V is −2.67 eV and its dE/dP is 67.4 meV per GPa.", "The integral of the spin density's size, which is 0.31 μB per atom, changes by −0.03% when squeezed and by +0.03% when stretched, so d ln m/d ln V is 0.01. The net moment doesn't change.", "The remaining notes are on the crystal's structure and ground state.", "The crystal lies 12 meV per atom above another structure of this formula, one from our own calculations in space group I4/m.", "The magnetic order is undecided, since the lowest states are too close to rank with confidence.", "The gap depends on the order: in r²SCAN+U and on the same k-points, another state, with opposed spins and no net moment, has a gap that is 0.08 eV wider."]}, "run_times": {"this_property": ["r²SCAN+U relaxation in a fixed cell, 3 runs (10 atoms, 6×6×6 k-mesh, spin-polarised): from 7 s (2 steps) to 11 s (3 steps) on 16 vCPUs (AMD EPYC), summing to 28 s.", "r²SCAN+U single point with band energies, 3 runs (10 atoms, 6×6×6 k-mesh, bands at 23 k-points, spin-polarised): 14 to 16 s each on 4 vCPUs (AMD EPYC), summing to 45 s.", "Together these used 10 vCPU-minutes."]}}